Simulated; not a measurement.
{"formula": "PdSnAs", "space_group": "P2_1/c", "property": "plasma frequency and Fermi velocity", "method": {"name": "r²SCAN", "program": "The DFT code and BoltzTraP2 26.3.1", "known_error": "In our tests on 28 metals, its plasma frequencies missed the measured ones by 13% in the median and were mostly too high, most of all in the magnets Fe and FeSn, at 1.7 and 2.6 times the measured."}, "notes": ["BoltzTraP2 interpolated the bands from 5062 irreducible k-points. The sums over the Fermi surface are at 300 K, without spin–orbit coupling. The plasma frequency is Drude's, unscreened. All electrons are taken to have one mean free path λ, which isn't calculated. Correlations that make electrons heavier are left out."], "structure": {"cell": {"a": 6.652, "b": 6.51, "c": 6.594, "beta": 120.56}, "sites": [["Pd", "4e", 0.2217, 0.0108, 0.4994], ["Sn", "4e", 0.3377, 0.6344, 0.6881], ["As", "4e", 0.1583, 0.1321, 0.826]], "relaxed_in": "r²SCAN", "starting_structure": "a calculated one from the Alexandria database"}, "values": {"plasma_frequency_eV": 2.68, "rms_fermi_velocity_1e5_m_per_s": 5.83, "resistivity_times_mean_free_path_1e-16_ohm_m2": 42.0, "lowest_plasma_frequency_eV": 2.24, "highest_plasma_frequency_eV": 3.4, "resistivity_times_mean_free_path_along_best_axis_1e-16_ohm_m2": 26.4, "resistivity_times_mean_free_path_along_worst_axis_1e-16_ohm_m2": 61.7}, "ground_state": {"method": "r²SCAN", "program": "dft", "energy_above_hull_meV_per_atom": 13, "magnetic_order": "none"}, "notes_on_the_results": {"notes": ["The plasma frequency is 3.40 eV at 9° from a, 2.25 along b and 2.24 at 9° from the normal to the ab plane, with a root mean square of 2.68. On their own k-mesh, these sums have 0.17 states per eV and atom at the Fermi level.", "The resistivity times λ is 26.4 × 10⁻¹⁶ Ω m² at 7° from a, 57.6 along b and 61.7 at 7° from the normal to the ab plane, with a harmonic mean of 42.0."]}, "run_times": {"this_property": ["r²SCAN single point with band energies, 13 runs (12 atoms, 180 k-points): from 14 s (bands at 92 k-points) to 56 s (bands at 1,266 k-points) on 16 vCPUs (AMD EPYC), summing to 8.3 min.", "BoltzTraP2, band interpolation and Boltzmann transport, 4 runs (12 atoms, 4 bands): from 4 s (92 irreducible k-points) to 17 s (1,818 irreducible k-points) on 4 vCPUs (AMD EPYC), summing to 30 s.", "BoltzTraP2, band interpolation and Boltzmann transport (12 atoms, 4 bands, 5,062 irreducible k-points): 57 s on 32 vCPUs (AMD EPYC).", "Together these used 2.8 vCPU-hours."]}}